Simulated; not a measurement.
{"formula": "Ag14Sn2Te9", "space_group": "P-1", "property": "effective masses", "method": {"name": "r²SCAN+rVV10 without spin–orbit coupling or phonons, as the bare bands' conductivity masses, averaged over each edge's carriers at 300 K", "program": "The DFT code and BoltzTraP2 26.3.1", "known_error": "In our tests against HSE06 with spin–orbit coupling, r²SCAN's mean masses were 8% off for the electrons of 12 semiconductors and 13% off for the holes of nine, which were mostly too light."}, "notes": ["A carrier's mass is the harmonic mean over directions.", "The distance to the next band is the least at one k-point, among the states within 0.1 eV of the edge.", "Spin–orbit coupling on its heavy atoms can change the masses markedly.", "Coordinates of k are in the reciprocal axes of the conventional cell.", "The remaining notes are on the crystal's structure and ground state.", "r²SCAN+rVV10 puts Cu's and Ag's filled d levels too high, so such a compound's gap is typically 0.6 to 1.1 eV too narrow, and can close."], "caution": "The crystal's structure or ground state is in some doubt; see the notes after the results.", "values": {"electron_mass_mₑ": 0.2, "electron_masses_by_direction_mₑ": {"at 18° from the normal to the ac plane": 0.13, "at 18° from a": 0.16, "at 8° from the normal to the ab plane": 0.77}, "electron_density_of_states_mass_mₑ": 0.26, "effective_density_of_conduction_states_at_300_K_per_cm3": 3.3e+18, "conduction_bottom_at": "Γ", "distance_to_the_next_conduction_band_eV": 0.44, "hole_mass_mₑ": 0.64, "hole_masses_by_direction_mₑ": {"at 20° from a": 0.42, "at 11° from the normal to the ac plane": 0.6, "at 17° from the normal to the ab plane": 1.6}, "hole_density_of_states_mass_mₑ": 1.3, "effective_density_of_valence_states_at_300_K_per_cm3": 3.5e+19, "valence_top_at": "near k = (0.25, 0.17, 0.38)", "distance_to_the_next_valence_band_eV": 0.03}, "structure": {"cell": {"a": 7.571, "b": 8.73, "c": 10.866, "alpha": 86.82, "beta": 83.51, "gamma": 64.55}, "sites": [["Ag", "2i", 0.0248, 0.6474, 0.0365], ["Ag", "2i", 0.0455, 0.9359, 0.7417], ["Ag", "2i", 0.0738, 0.5914, 0.5729], ["Ag", "2i", 0.1682, 0.8521, 0.4435], ["Ag", "2i", 0.3158, 0.0551, 0.0752], ["Ag", "2i", 0.3328, 0.7047, 0.8932], ["Ag", "2i", 0.3293, 0.0211, 0.5981], ["Sn", "2i", 0.4182, 0.3038, 0.6918], ["Te", "1a", 0, 0, 0], ["Te", "2i", 0.0018, 0.3225, 0.6927], ["Te", "2i", 0.2781, 0.1112, 0.3327], ["Te", "2i", 0.363, 0.3387, 0.9657], ["Te", "2i", 0.3949, 0.661, 0.638]], "relaxed_in": "r²SCAN+rVV10", "starting_structure": "a calculated one from the Alexandria database"}, "ground_state": {"method": "r²SCAN+rVV10", "program": "dft", "energy_above_hull_meV_per_atom": 79, "magnetic_order": "none"}, "notes_on_the_results": {"notes": ["The remaining notes are on the crystal's structure and ground state.", "Started from a learned potential's guess instead, DFT relaxes the crystal into another form, with space group P-1 and 25.48 Å³ per atom, which is 7 meV per atom lower, and which the energy above the hull doesn't count."]}, "run_times": {"this_property": ["r²SCAN+rVV10 single point with band energies, 7 runs (25 atoms, 48 k-points): from 24 s (bands at 1 k-point) to 4.5 min (bands at 320 k-points) on 16 vCPUs (Intel Xeon), summing to 17 min.", "BoltzTraP2, band interpolation and Boltzmann transport (25 atoms, 5 bands, 739 irreducible k-points): 32 s on 4 vCPUs (AMD EPYC).", "Together these used 4.4 vCPU-hours."]}}